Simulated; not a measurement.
{"title": "Selective deposition: a molecule's loss from a full layer of PhSH [benzenethiol] on bare Cu(111), by H₂ [hydrogen]", "notation": "A star marks what is bound to the surface. Where an atom or a bond is called the face's, it may be the layer's.", "scope": "Only a few sorts of loss were searched, and “the by-product” is whatever leaves the layer. The co-reactant has to react within the layer. Any that splits elsewhere on the metal and diffuses in is left out. No other isomer of what leaves was searched.", "series": [{"series": "Selective deposition: a molecule's loss from a layer of PhSH [benzenethiol] on each surface, by H₂ [hydrogen]", "what_changes": "the surface"}, {"series": "Selective deposition: a molecule's loss from a layer of each inhibitor on bare Cu(111), by H₂ [hydrogen]", "what_changes": "the inhibitor"}, {"series": "Selective deposition: a molecule's loss from a layer of PhSH [benzenethiol] on bare Cu(111), by each co-reactant", "what_changes": "the co-reactant"}], "method": {"slab": "The slab was cut from the bulk crystal, with 4 atomic layers. The lowest 2 are held at the bulk's places. Its pattern was then repeated in a wider cell. It carries a layer of C₆H₅S from PhSH, held by S–Cu bonds (PhSH → C₆H₅S* + ½ H₂), with 8 in the cell, or 5.4 per nm². Learned potentials proposed that packing, and it's full by our own criterion. For each sort of loss up to three molecules were tried, from the half that the potential finds better held (or the nearest pairs, for a disulfide), and the easiest is given. A weaker one may go sooner, and the last ones later. For this record DFT relaxed all but the 54 held atoms of the slab's 204 (Cu₁₀₈C₄₈H₄₀S₈), in a periodic cell of 13.08 by 13.08 Å at 120° (1.48 nm²) that is 30 Å high.", "dft": "Plane-wave PAW DFT, with a cutoff of 510 eV (around which the plane waves fade out), a 2×2 mesh of k-points shifted from Γ by 0.5 and 0.5 of a step, Gaussian smearing of 0.2 eV and a dipole correction. Each gas is one molecule in a box, at the same cutoff. Structures were converged on r²SCAN+rVV10's own forces, to 0.03 eV/Å unless a doubt says otherwise, by our optimiser, in which a learned potential only chooses the next point. Each energy is then a single point with a search for lower electronic states, magnetic ones included. The values in optB88-vdW, rev-vdW-DF2 and RPBE are such single points on r²SCAN+rVV10's structures, and not those methods' own minima or saddles. RPBE has no dispersion term, so can put a state that dispersion binds, as it does a large adsorbed molecule, far too high.", "search_for_poses": "The bound state is the lowest unreacted one that the searches for reactions met, so only places near the reacting sites were tried.", "search_for_reactions": "The sorts of reaction were chosen by rule, from the molecule's groups and the face's sites. Each was searched with the potential PET-MAD (PET-MAD-S 1.6, learned from r²SCAN without spin), with D3(BJ) added, from many docked starts at a few sites of each kind, by climbing from half-made bonds and by driving them. DFT followed the likeliest paths of the likeliest sorts, going by their tops and by how firmly their products are held. A product is its own path's, and a lower one may lie at another site. A saddle has a negative curvature in DFT, and was followed down on both sides. No barrier was searched for between the gas, the bound state and a path's own start. A lower path, or another reaction altogether, may exist.", "warnings": "The optimiser's points go through the program's interface for dynamics, which can warn of a trajectory's energy whenever the search jumps to an unrelated structure. A real change of electronic state at a given structure shows against its single point, and is then listed as a doubt.", "states": "All of these are r²SCAN+rVV10's, unless a key names another method. An atom's number is its place in the cell, and a bonded neighbour is any atom within about 1.3 times the sum of the covalent radii, which at a saddle can be a mere contact. Energies count from the surface before the step, with any arriving gas far away. An imaginary wavenumber is from DFT's curvature along a direction that the optimiser's model gave, so its size is a lower limit. Where a molecule has no bound empty level, its LUMO is a state of its box. The dipole is the whole cell's, and is positive where its positive end is on top. Lists of vibrations hold the other atoms still, and so can give a smaller imaginary one. Positions are those of the molecule and the atoms that hold it, with the vacuum along +z."}, "known_errors": ["This method's transition states missed our check against measurements: r²SCAN+rVV10 put 18 of 19, mostly of small molecules on silicon and metals, lower against the gas than experiments do, and was off by 0.38 eV on average (76% of their mean size, or 3.7 decades in a rate at 250 °C), and rev-vdW-DF2 by 0.30 eV (59%). A second check judged r²SCAN+rVV10's mean errors by pass marks that we fixed beforehand. Its measurements are mostly of small molecules, and its desorptions mostly of weakly bound ones, near 200 K. The 55 free-energy barriers to desorption from metals were 22% off, mostly too high, which passes, but is no better than guessing one value for all (rev-vdW-DF2 was 30% off, mostly too low, and misses). Without Au and Ag r²SCAN+rVV10's error is 32%, which would miss. The 31 on bare oxides and graphite were 18% off, which passes (rev-vdW-DF2 was 29% off, and misses). The 20 prefactors of desorption were 1.5 decades off, mostly too high, which only just passes, but is no better than guessing one value for all. The 16 free-energy barriers to a first reaction on metals were 26% off, mostly too low, which misses (rev-vdW-DF2 was 26% off, mostly too low, and misses). The 14 free-energy barriers to a layer's decomposition on metals were 51% off, mostly too high, which misses, and is no better than guessing one value for all (rev-vdW-DF2 was 50% off, and misses). The worst was four times too high, in a perfect layer that left its fragments no free site, and 3 more layers gave no value. The 10 chances that a precursor reacts at a collision were 4.2 decades off, too high in 8, which misses, and is no better than guessing one value for all (rev-vdW-DF2 was 4.0 decades off, too high in 8, and misses). About half of those references are our estimates from the dose that saturates a face, whereas the calculation is for its best site. The 12 chances that H₂ or CH₄ reacts at a collision with a metal were 1.6 decades off, too high in 12, which passes (rev-vdW-DF2 was 1.0 decades off, too high in 10, and passes). The 43 full layers' densities were 27% off, which misses. On metals the outcome was right for 42 of 43 molecules that react on heating, and 18 of 27 that leave whole, which misses. Another 5 of its slowest cases hadn't ended. No rate was checked for a precursor of Mo, Ru or Hf, on a native oxide, or for any precursor on a layer.", "Outside the rates, energies are electronic ones, extrapolated to no smearing, with no zero-point, thermal or entropy terms and no spin–orbit coupling. They hold for this slab and coverage, and the slab's size wasn't varied for this case.", "The layer is one small, perfect patch, and its neighbours' rearranging adds noise to every energy. A molecule beside a gap, a step or an earlier loss may go much sooner. One that has made further bonds to the face or to its neighbours, which this layer leaves out, may go much later.", "These are calculated steps on ideal slabs, and no forecast of whether or where a film grows, even where the methods agree. A rule that we built on such steps called 22 of 50 published cases of selective deposition rightly (44%), where always saying “no selectivity” gets 25."], "doubts": ["Some of these results are doubtful; see the notes after them."], "reactions": [{"sort": "the group's replacement by the co-reactant", "equation": "C₆H₅S* + H₂ → PhSH + H*", "reacting_bonds": {"where_the_path's_search_began": "at a Cu atom bonded to nine Cu, for the first molecule that was tried", "bonds_to_form": ["H206–S109"], "bonds_to_break": ["H205–H206"], "pairs_that_the_search_drew_together": ["H205–Cu108"], "bonds_free_to_break_or_stay": ["S109–Cu89", "S109–Cu93", "S109–Cu94"]}, "outcome": "One saddle was found on the path. The product has a lower form, which a learned potential found and DFT relaxed, and the way to it wasn't calculated.", "values": [{"quantity": "energy of the highest saddle, from the reactants apart", "eV": {"r²SCAN+rVV10": 0.96, "optB88-vdW": 1.05, "rev-vdW-DF2": 0.99, "RPBE": 1.21}, "agreement": "The slab's 3 methods with dispersion agree on the sign, and span 0.09 eV, or 9% of r²SCAN+rVV10's value. RPBE, without dispersion, has the same sign as r²SCAN+rVV10."}, {"quantity": "largest rise to a saddle on the path itself", "definition": "The energy of the saddle less that of the path's start. That minimum lies above the reactants apart, so the rise from the gas is larger.", "eV": {"r²SCAN+rVV10": 0.64, "optB88-vdW": 0.67, "rev-vdW-DF2": 0.61, "RPBE": 0.53}, "agreement": "The slab's 3 methods with dispersion span 0.06 eV, or 9% of r²SCAN+rVV10's value."}, {"quantity": "reaction energy with all the products on the surface, from the reactants apart", "eV": {"r²SCAN+rVV10": 0.41, "optB88-vdW": 0.35, "rev-vdW-DF2": 0.37, "RPBE": 0.01}, "agreement": "The slab's 3 methods with dispersion agree on the sign, and span 0.06 eV, or 15% of r²SCAN+rVV10's value."}, {"quantity": "reaction energy with the by-product in the gas, from the reactants apart", "eV": {"r²SCAN+rVV10": 1.31, "optB88-vdW": 1.31, "rev-vdW-DF2": 1.07, "RPBE": -1.55}, "agreement": "The slab's 3 methods with dispersion agree on the sign, and span 0.24 eV, or 18% of r²SCAN+rVV10's value. RPBE, without dispersion, has the opposite sign to r²SCAN+rVV10."}, {"quantity": "the same, with the product in its settled form", "eV": {"r²SCAN+rVV10": 0.89, "optB88-vdW": 0.78, "rev-vdW-DF2": 0.59, "RPBE": -2.39}, "agreement": "The slab's 3 methods with dispersion agree on the sign, and span 0.30 eV, or 34% of r²SCAN+rVV10's value. RPBE, without dispersion, has the opposite sign to r²SCAN+rVV10."}, {"quantity": "desorption energy of the by-product, which includes the surface's relaxation afterwards, with no barrier searched for", "eV": {"r²SCAN+rVV10": 0.9, "optB88-vdW": 0.95, "rev-vdW-DF2": 0.7, "RPBE": -1.56}, "agreement": "The slab's 3 methods with dispersion agree on the sign, and span 0.25 eV, or 28% of r²SCAN+rVV10's value. RPBE, without dispersion, has the opposite sign to r²SCAN+rVV10."}], "states": [{"state": "the path's start", "is": "a minimum", "energy_eV": 0.31, "lengths_Å": {"H206–S109": 3.01, "H205–H206": 0.75, "H205–Cu108": 2.45, "S109–Cu89": 2.28, "S109–Cu93": 2.24, "S109–Cu94": 2.26}, "bonded_neighbours_Å": {"Cu89": "S109 2.28, 9 Cu at 2.46 to 2.65", "Cu93": "S109 2.24, 9 Cu at 2.46 to 2.65", "Cu94": "S109 2.26, 9 Cu at 2.45 to 2.65", "Cu108": "9 Cu at 2.45 to 2.53", "S109": "C110 1.78, Cu93 2.24, Cu94 2.26, Cu89 2.28", "H205": "H206 0.75", "H206": "H205 0.75"}, "bader_charges_e": {"Cu89": 0.12, "Cu93": 0.14, "Cu94": 0.13, "Cu108": 0.02, "S109": -0.41, "H205": -0.03, "H206": 0.0, "sum over the atoms from the gas": -0.03}, "work_function_eV": 3.26, "dipole_e_Å": 1.37}, {"state": "the saddle", "is": "a saddle", "energy_eV": 0.96, "lengths_Å": {"H206–S109": 1.68, "H205–H206": 1.07, "H205–Cu108": 1.94, "S109–Cu89": 2.69, "S109–Cu93": 2.34, "S109–Cu94": 2.41}, "angles_deg": {"H205–H206–S109": 165, "Cu89–S109–H206": 42, "Cu93–S109–H206": 99, "Cu94–S109–H206": 91}, "imaginary_wavenumber_per_cm": 1010, "bonded_neighbours_Å": {"Cu89": "H205 1.69, H206 1.83, 9 Cu at 2.42 to 2.63, S109 2.69", "Cu93": "S109 2.34, 9 Cu at 2.49 to 2.57", "Cu94": "S109 2.41, 9 Cu at 2.48 to 2.63", "Cu108": "9 Cu at 2.42 to 2.54", "S109": "H206 1.68, C110 1.78, Cu93 2.34, Cu94 2.41, Cu89 2.69", "H205": "Cu89 1.69", "H206": "S109 1.68, Cu89 1.83"}, "bader_charges_e": {"Cu89": 0.12, "Cu93": 0.13, "Cu94": 0.09, "Cu108": 0.07, "S109": -0.31, "H205": -0.24, "H206": 0.14}, "work_function_eV": 3.27, "dipole_e_Å": 1.37}, {"state": "the path's end", "is": "a minimum", "energy_eV": 0.41, "lengths_Å": {"H206–S109": 1.35, "H205–H206": 2.84, "H205–Cu108": 1.72, "S109–Cu89": 3.34, "S109–Cu93": 3.2, "S109–Cu94": 3.42}, "bonded_neighbours_Å": {"Cu89": "H205 1.65, 9 Cu at 2.47 to 2.52", "Cu93": "9 Cu at 2.46 to 2.55", "Cu94": "9 Cu at 2.45 to 2.51", "Cu108": "H205 1.72, 9 Cu at 2.47 to 2.53", "S109": "H206 1.35, C110 1.77", "H205": "Cu89 1.65, Cu108 1.72, Cu107 1.78", "H206": "S109 1.35"}, "bader_charges_e": {"Cu89": 0.08, "Cu93": 0.02, "Cu94": 0.0, "Cu108": 0.1, "S109": 0.07, "H205": -0.29, "H206": 0.0}, "work_function_eV": 3.29, "dipole_e_Å": 1.35, "other_bonds_since_the_reactants": "Cu89–H205 and Cu107–H205 formed"}, {"state": "the surface after the step", "is": "a minimum", "lengths_Å": {"H205–Cu108": 1.71}, "bonded_neighbours_Å": {"Cu89": "H205 1.65, 9 Cu at 2.46 to 2.54", "Cu93": "9 Cu at 2.45 to 2.54", "Cu94": "9 Cu at 2.46 to 2.51", "Cu108": "H205 1.71, 9 Cu at 2.47 to 2.53", "H205": "Cu89 1.65, Cu108 1.71, Cu107 1.79"}, "bader_charges_e": {"Cu89": 0.07, "Cu93": -0.01, "Cu94": -0.01, "Cu108": 0.1, "H205": -0.29}, "work_function_eV": 3.33, "dipole_e_Å": 1.31, "other_bonds_since_the_reactants": "Cu89–H205 and Cu107–H205 formed"}, {"state": "the leaving gas", "is": "a molecule of C₆H₆S", "lengths_Å": {"H206–S109": 1.34}, "bonded_neighbours_Å": {"S109": "H206 1.34, C110 1.76", "H206": "S109 1.34"}, "bader_charges_e": {"S109": 0.1, "H206": -0.04}, "homo_lumo_gap_eV": {"r²SCAN+rVV10": 4.36}}, {"state": "the settled product", "bonded_neighbours_Å": {"Cu89": "H205 1.71, 9 Cu at 2.44 to 2.55", "Cu93": "9 Cu at 2.46 to 2.53", "Cu94": "9 Cu at 2.46 to 2.52", "Cu108": "H205 1.72, 9 Cu at 2.48 to 2.53", "H205": "Cu89 1.71, Cu99 1.71, Cu108 1.72"}, "bader_charges_e": {"Cu89": 0.08, "Cu93": -0.01, "Cu94": 0.01, "Cu108": 0.11, "H205": -0.3}, "work_function_eV": 3.37, "dipole_e_Å": 1.28}], "vibrations_at_its_top": {"method": "r²SCAN+rVV10, harmonic, with imaginary wavenumbers written as negative", "moving_atoms": "C6H7S", "zero_point_energy_less_the_reactants_eV": -0.0, "wavenumbers_per_cm": [3200, 3191, 3178, 3169, 3151, 1603, 1602, 1493, 1463, 1412, 1361, 1326, 1194, 1177, 1174, 1094, 1076, 1041, 1016, 1006, 991, 931, 872, 867, 816, 754, 714, 694, 624, 476, 428, 418, 338, 289, 230, 170, 149, 121, 116, 85, 62, -1019]}, "positions_Å": {"the saddle": "Cu89 7.21 5.09 12.07; Cu93 7.25 2.55 12.24; Cu94 9.49 3.78 12.15; Cu108 7.28 7.51 12.12; S109 8.12 3.62 14.13; C110 7.87 3.42 15.88; C111 7.39 2.22 16.39; C112 7.27 2.07 17.77; C113 7.59 3.11 18.63; C114 8.06 4.31 18.11; C115 8.22 4.47 16.74; H116 7.13 1.41 15.72; H117 6.91 1.12 18.16; H118 7.48 2.99 19.70; H119 8.32 5.14 18.76; H120 8.60 5.40 16.33; H205 7.21 6.08 13.44; H206 7.52 5.16 13.87", "the surface after the step": "Cu89 7.29 5.01 12.13; Cu93 7.26 2.54 12.09; Cu94 9.42 3.77 12.10; Cu107 5.14 6.29 12.29; Cu108 7.30 7.50 12.13; H205 6.73 6.22 13.11"}}], "rates": {"about": "Rates are by transition-state theory, from each named method's energies on r²SCAN+rVV10's structures, with a value for each temperature. The spread is the range of the methods' logarithms. rev-vdW-DF2 and optB88-vdW are close kin, so their agreement shows little. Gases are ideal, with their translation, rigid rotation, symmetry number and spin. Calculated vibrations are r²SCAN+rVV10's harmonic ones, of the whole molecule and of the surface's light atoms that it engages. A small imaginary one counts as real, and any under 50 cm⁻¹ is raised to that. Every site is taken to cover 0.2 nm², to match the calculated one, to ignore its neighbours and to trap each molecule that strikes it while it's empty. Desorption follows from that by detailed balance. “At once” marks a constant over kT/h, about 10¹³ s⁻¹, where this theory fails and no spread is given. A reaction's rate is how fast an unreacted site is converted for good, if that were its only reaction. A layer's group that leaves as a molecule counts as lost only once it's in the gas. The rate includes the wait for a molecule, so it can't exceed the collisions, and methods that all reach that limit may still differ on the barrier. Tunnelling, other conformers and a weakly bound molecule's free gliding are left out, so the spread isn't the whole error. These are single steps on an ideal face, and not rates of growth.", "celsius": [150, 250, 350, 450], "gas_pressure_Pa": 10, "log10_collisions_with_a_site_per_second": [5.3, 5.2, 5.2, 5.1], "reactions": [{"equation": "C₆H₅S* + H₂ → PhSH + H*", "vibrations": "calculated", "log10_reverse_rate_constant_per_second": {"r²SCAN+rVV10": [6.8, 7.8, 8.5, 9.1], "rev-vdW-DF2": [5.9, 7.1, 7.9, 8.5], "optB88-vdW": [5.0, 6.4, 7.3, 8.0], "spread": [1.8, 1.4, 1.2, 1.1]}, "desorption_of_its_by_product": {"log10_prefactor_per_second_at_250_C": 17.5, "arrhenius_activation_energy_eV_at_250_C": {"r²SCAN+rVV10": 0.79, "rev-vdW-DF2": 0.59, "optB88-vdW": 0.84}, "log10_rate_constant_per_second": {"r²SCAN+rVV10": [8.1, 9.9, 11.1, 11.9], "rev-vdW-DF2": [10.4, 11.8, 12.7, "at once"], "optB88-vdW": [7.4, 9.3, 10.6, 11.5], "spread": [3.0, 2.5, 2.1, null]}}, "log10_chance_that_a_colliding_molecule_reacts_before_it_leaves": {"r²SCAN+rVV10": [-12.9, -10.8, -9.3, -8.3], "rev-vdW-DF2": [-13.3, -11.1, -9.6, -8.5], "optB88-vdW": [-14.0, -11.7, -10.1, -8.9], "spread": [1.1, 0.9, 0.8, 0.6]}, "log10_rate_per_site_per_second": {"r²SCAN+rVV10": [-7.7, -5.6, -4.2, -3.1], "rev-vdW-DF2": [-8.1, -5.9, -4.5, -3.4], "optB88-vdW": [-8.8, -6.5, -4.9, -3.8], "spread": [1.1, 0.9, 0.7, 0.7]}}]}, "notes_on_the_results": {"doubts": ["The layer is crowded, in that its weakest molecule gains 0.5 eV less than a lone one in r²SCAN+rVV10. Any one molecule's loss can relieve that, so a fast loss may only thin the layer.", "No bound state of the whole molecule was found."]}, "run_times": ["r²SCAN+rVV10 relaxation, with the learned potential PET-MAD choosing the steps, 6 runs (193 to 206 atoms): 285 to 743 s each on 16 vCPUs (AMD EPYC, Intel Xeon).", "r²SCAN+rVV10 single point, with a search for lower electronic states, 9 runs (193 to 206 atoms): 1,125 to 3,531 s each on 16 vCPUs (AMD EPYC, Intel Xeon).", "r²SCAN+rVV10 relaxation of a molecule in the DFT code, with the learned potential PET-MAD choosing the steps, 2 runs (2 to 13 atoms): 15 to 83 s each on 8 vCPUs (AMD EPYC, Intel Xeon).", "r²SCAN+rVV10 single point of a molecule in the DFT code, with a search for lower electronic states, 2 runs (2 to 13 atoms): 15 to 125 s each on 8 vCPUs (AMD EPYC, Intel Xeon).", "search for the step's paths with the learned potential PET-MAD and D3(BJ) (206 atoms): 4,917 s on 32 vCPUs (Intel Xeon).", "r²SCAN+rVV10 search for saddles and their ends in the DFT code, with the learned potential PET-MAD choosing the steps (206 atoms): 4,479 s on 16 vCPUs (AMD EPYC).", "anneals by molecular dynamics, and relaxations with a learned potential, and not DFT (193 atoms): 43 s on one shared H100.", "rev-vdW-DF2 single point, with a search for lower electronic states, 2 runs (193 to 204 atoms): 779 to 1,125 s each on 16 vCPUs (Intel Xeon).", "optB88-vdW single point, with a search for lower electronic states, 2 runs (193 to 204 atoms): 1,418 to 2,112 s each on 16 vCPUs (Intel Xeon).", "RPBE single point, with a search for lower electronic states, 2 runs (193 to 204 atoms): 700 to 1,177 s each on 16 vCPUs (AMD EPYC, Intel Xeon).", "rev-vdW-DF2 single point of a molecule in the DFT code, with a search for lower electronic states, 2 runs (2 to 13 atoms): 9 to 27 s each on 8 vCPUs (AMD EPYC).", "optB88-vdW single point of a molecule in the DFT code, with a search for lower electronic states, 2 runs (2 to 13 atoms): 10 to 27 s each on 8 vCPUs (AMD EPYC).", "RPBE single point of a molecule in the DFT code, with a search for lower electronic states, 2 runs (2 to 13 atoms): 5 to 16 s each on 8 vCPUs (AMD EPYC).", "rev-vdW-DF2 single points on 4 structures in the DFT code, with a search for lower electronic states (206 atoms): 4,483 s on 16 vCPUs (Intel Xeon).", "optB88-vdW single points on 4 structures in the DFT code, with a search for lower electronic states (206 atoms): 3,141 s on 16 vCPUs (AMD EPYC).", "RPBE single points on 4 structures in the DFT code, with a search for lower electronic states (206 atoms): 4,202 s on 16 vCPUs (Intel Xeon).", "r²SCAN+rVV10 force constants by finite differences in the DFT code, 4 runs (193 to 206 atoms): 312 to 5,641 s each on 16 vCPUs (AMD EPYC, Intel Xeon).", "r²SCAN+rVV10 force constants by finite differences in the DFT code, 2 runs (2 to 13 atoms): 29 to 1,119 s each on 8 vCPUs (AMD EPYC, Intel Xeon)."]}